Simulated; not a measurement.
{"formula": "KHgTlSe", "space_group": "F-43m", "property": "relaxed structure and formation energy", "method": {"name": "r²SCAN+rVV10", "program": "our DFT code"}, "notes": ["A learned potential took the relaxation's first steps, and DFT finished it. No distortion of lower symmetry was looked for, except any that an order of spins or orbitals brings, so the crystal may be unstable against one.", "The values with spin–orbit coupling rest on a further run, with no atom moved. All the others leave it out. In our tests on six compounds, our DFT code and VASP differed by 0.01 eV per atom on average in the coupling's effect on the formation energy.", "The hull is built from a list of measured and predicted phases of these elements, in the same method. Most of those were relaxed by a learned potential and then loosely by DFT, which in a few left the potential's cell as it was.", "Without spin–orbit coupling, which lowers free atoms of Tl, Pb, Bi and Po, the cohesive energy is too high.", "Our list of phases has no other structure of this formula, so none was compared.", "The gap in r²SCAN+rVV10 is typically 20 to 30% too narrow, by our tests.", "With spin–orbit coupling a gap in r²SCAN+rVV10 is usually too narrow, so it needn't be nearer the real one than the gap without."], "structure": {"cell": {"a": 7.734}, "sites": [["K", "4a", 0, 0, 0], ["Hg", "4c", 0.25, 0.25, 0.25], ["Tl", "4b", 0.5, 0.5, 0.5], ["Se", "4d", 0.75, 0.75, 0.75]], "relaxed_in": "r²SCAN+rVV10", "before_relaxation": {"source": "a calculated one from the Alexandria database", "space_group": "F-43m", "cell": {"a": 7.892}, "sites": [["K", "4a", 0, 0, 0], ["Hg", "4c", 0.25, 0.25, 0.25], ["Tl", "4b", 0.5, 0.5, 0.5], ["Se", "4d", 0.75, 0.75, 0.75]]}}, "values": {"formation_energy_eV_per_atom": -0.604, "energy_above_hull_meV_per_atom": 60, "cohesive_energy_eV_per_atom": 2.28, "band_gap_eV": 1.49, "gap_is_direct": true, "least_direct_gap_eV": 1.49, "density_g_per_cm3": 7.51, "volume_Å3_per_atom": 28.91, "magnetic_order": "none", "formation_energy_with_spin_orbit_eV_per_atom": -0.563, "band_gap_with_spin_orbit_eV": 1.03, "least_direct_gap_with_spin_orbit_eV": 1.03, "dimensions_of_bonding": 3, "is_polar": false, "nearest_neighbours_Å": {"Hg–Tl": 3.35, "K–Se": 3.35}, "neighbours": {"K": "4 Se at 3.35 Å, 4 Hg at 3.35 Å and 6 Tl at 3.87 Å [KSe₄ tetrahedron]", "Hg": "4 Tl at 3.35 Å and 4 K at 3.35 Å", "Tl": "4 Hg at 3.35 Å, 4 Se at 3.35 Å and 6 K at 3.87 Å [TlSe₄ tetrahedron]", "Se": "4 K at 3.35 Å and 4 Tl at 3.35 Å"}, "lowest_mixture_of_other_formulas": [{"formula": "K6HgSe4", "space_group": "P6_3mc", "share_of_atoms": 0.393, "formation_energy_eV_per_atom": -1.192, "structure_is_from": "the Materials Project"}, {"formula": "Hg3Tl", "space_group": "Pm-3m", "share_of_atoms": 0.286, "formation_energy_eV_per_atom": -0.037, "structure_is_from": "the Materials Project"}, {"formula": "Tl2Se", "space_group": "P3", "share_of_atoms": 0.214, "formation_energy_eV_per_atom": -0.424, "structure_is_by_analogy": true}, {"formula": "KTlSe", "space_group": "P2_1/m", "share_of_atoms": 0.107, "formation_energy_eV_per_atom": -0.879, "structure_is_from": "OQMD"}], "energy_above_that_mixture_meV_per_atom": 60}, "notes_on_the_results": {"notes": ["Through its 4 Se, Tl shares corners with 12 Tl (Tl–Se–Tl 109°). That count leaves out K and Hg.", "The formation energy is relative to bcc K, solid Hg, hcp Tl and trigonal Se.", "No moments survive from a start with parallel spins.", "The band gap is direct, at W."], "on_the_method": {"known_error": "On compounds with a large volume per atom in our tests, it missed measured formation enthalpies by 0.06 eV per atom and volumes by 1.7% on average. Its competing phases and elements may have used any of our builds. Put on one zero, their energies agreed within 0.13 meV per atom in nine of ten, but about one magnetic run in fifty ended in another state."}}, "run_times": {"relaxation_and_ground_state": ["The learned potential PET-MAD, first guess at the structure, which DFT may not use (4 atoms): 15 s on 4 vCPUs (AMD EPYC).", "Our DFT code, r²SCAN+rVV10 single point, 3 runs (4 atoms): from 4 s (4×4×4 k-mesh) to 9 s (4×4×4 k-mesh, spin-polarised) on 4 vCPUs (Intel Xeon), summing to 19 s.", "Our DFT code, r²SCAN+rVV10 relaxation (4 atoms, 4×4×4 k-mesh, 4 steps): 6 s on 4 vCPUs (Intel Xeon).", "Our DFT code, r²SCAN+rVV10 single point with band energies, 2 runs (4 atoms, 5×5×5 k-mesh): 6 s (bands at 33 k-points) and 8 s (bands at 42 k-points) on 4 vCPUs (Intel Xeon).", "Our DFT code, r²SCAN+rVV10+SOC single point with band energies (4 atoms, 4×4×4 k-mesh, bands at 9 k-points): 9 s on 4 vCPUs (Intel Xeon).", "Our DFT code, r²SCAN+rVV10+SOC single point with band energies (4 atoms, 4×4×4 k-mesh, with a search for the band edges over many further k-points): 5 s on 16 vCPUs (Intel Xeon).", "Together these used 5.5 vCPU-minutes."]}}